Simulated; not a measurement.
{"material": "amorphous SiO₂/largely crystalline HfO₂ with an oxide layer of Rb, at 10.9×10¹⁴ cations/cm²", "family": "thinner and thicker dipole layers between amorphous silica and largely crystalline hafnia", "design": {"dopant": "Rb", "codopant": null, "share": 50, "cations": 12}, "added_cations_1e14_per_cm2": {"Rb": 10.88}, "method": "Learned potentials made this structure. NEP89 quenched the two films, and PET-MAD relaxed them, and then, with every mass set to 25 u, melted the middle of the stack at 5000 K, held it at 3200 K for 4.5 ps, cooled it to 1400 K in 9 ps and then to 100 K, and relaxed it. r²SCAN at 500 eV (PAW, Γ point, dipole correction) then relaxed it for up to 12 steps, towards 0.12 eV/Å. Atoms tagged 0 stayed where the potentials put them, and those tagged 2 moved as one body. The undoped stacks' and crystalline oxides' values were calculated beforehand in the DFT code, with the same PAW files. A threshold shift is the vacuum step of a blank, which is the same stack with a layer of HfO₂, less this stack's. The blank's layer has as many cations as this one. What HSE06 adds to the blank is taken from a blank with eight. No cell was tested for whether bonds still join the silica to the hafnia.", "check_against_measurements": "At this dose the method failed its check. With La, Al and Y, mean shifts from the blank were 0.37 V off, where predicting no shift gives 0.29, though the three came out in the measured order. From the stack with no layer, which wasn't the check's zero, they were 0.20 V off. The measured values were interpolated or scaled from other doses, and the other elements and quantities are unchecked at this one. No measured shift was compared for Rb.", "limits": "There is no silicon channel, gate metal or fixed charge, and the layer was put at the interface by hand. The potentials have no explicit long-range electrostatics. PET-MAD's energies favour large dipoles more than r²SCAN's do, so it probably exaggerates differences between layers. The slab's free faces can set its gap. The melt's height is fixed by an assumed volume for each oxide, which the added thickness mostly repeats.", "note": "This is one small glass. Its step scatters from glass to glass by 0.6 to 1.2 V, depending on the layer, so only the mean of many is a prediction. A state's shares are as the DFT code divides it among the atoms, and another division would give other shares.", "zero_of_the_shifts": "The blank only adds HfO₂ to HfO₂, which should shift nothing, yet its vacuum step lies 0.41 ± 0.05 V from that of the stack with no layer, for an unknown cause. So the zero of these shifts is unsure by about that much, and those from the blank were mostly more negative than the measured ones.", "threshold_shift_of_all_cells_V": {"mean": -2.973, "standard_error": 0.124, "cells": 98, "mean_from_the_stack_with_no_layer": -2.576}, "r2SCAN": {"vacuum_step_hafnia_less_silica_eV": 0.951, "slab_gap_eV": 2.683, "highest_filled_state_shares": {"Si": 0.0, "O": 0.95, "Hf": 0.05, "Rb": 0.0}, "lowest_empty_state_shares": {"Si": 0.07, "O": 0.41, "Hf": 0.01, "Rb": 0.5}, "threshold_shift_V": -2.556, "largest_force_left_eV_per_angstrom": 0.111, "dopants": {"Rb": {"effective_coordination_number": 4.66, "oxygen_bond_angstrom": 2.857, "share_of_its_oxygens_on_Si": 0.52, "share_of_its_oxygens_on_Hf": 0.52}}, "Si_O_Si_bridges": 44, "oxygens_on_one_Si": 8, "O_O_bonds": 0}, "structure_from_the_learned_potentials": {"cell_angstrom": [10.5, 10.5, 31.0], "elements": "Si Si Si O Si O Si O O O O Si Si Si Si O O Si O Si Si O O Si O Si O O Si O O Si O Si O Si Si O Si Si Si O O O O O O O O Si O O O O Si O O O O O O O O O O O O O O O O O O Hf Hf O O O O O O O O O Hf O O O O O O O O Hf O O O Hf O Hf O O Hf O Hf Hf Hf O O O Hf O O Hf Hf O O Hf O O Hf Hf O O O Hf Hf O O Hf Hf O Hf O O O O Hf Hf O O Hf O O Rb Rb Rb Rb O O O Rb Rb O Rb Rb Rb O Rb O Rb Rb", "tags": "101111000111011101011101101001101000010001110000010101001001000001010111211112112111222122212111221211221122222222112222112121111211212112121221111111111111111111", "positions_angstrom": [[2.897, 6.844, 11.49], [4.583, 10.281, 6.22], [5.649, 5.901, 11.184], [1.144, 1.53, 10.294], [9.604, 9.535, 11.911], [10.167, 3.361, 11.078], [7.96, 3.932, 8.605], [3.571, 0.845, 5.462], [2.392, 4.998, 7.724], [2.286, 0.432, 12.447], [5.966, 6.77, 9.826], [7.792, 5.507, 13.536], [2.43, 1.911, 5.979], [2.523, 1.24, 11.089], [4.901, 2.805, 10.662], [3.332, 0.447, 9.945], [4.439, 0.126, 7.822], [7.713, 7.369, 15.869], [9.932, 1.533, 7.478], [9.149, 4.696, 11.103], [10.15, 1.741, 10.821], [5.199, 4.395, 10.858], [4.771, 2.489, 9.0], [2.012, 9.336, 12.893], [7.989, 3.976, 10.226], [3.667, 1.329, 8.624], [1.978, 5.986, 12.432], [2.744, 3.464, 5.55], [8.448, 7.494, 6.776], [8.138, 9.42, 12.435], [2.676, 8.471, 11.671], [3.612, 7.319, 6.507], [4.484, 6.692, 11.986], [7.721, 10.218, 6.038], [0.664, 5.128, 5.858], [2.115, 6.365, 8.555], [6.062, 6.389, 8.245], [9.118, 4.912, 12.702], [2.249, 4.91, 6.099], [8.604, 1.15, 8.332], [9.87, 1.815, 5.874], [3.326, 2.64, 11.321], [9.874, 8.762, 10.446], [9.158, 6.185, 10.432], [9.361, 3.34, 5.537], [0.924, 1.578, 5.409], [7.606, 2.42, 8.147], [9.434, 7.773, 8.054], [8.337, 8.736, 5.736], [9.882, 7.381, 9.576], [4.711, 6.505, 7.385], [5.84, 1.78, 11.374], [7.852, 10.403, 7.651], [9.935, 0.752, 12.086], [9.651, 4.77, 6.28], [9.295, 4.494, 7.853], [0.715, 6.564, 9.263], [6.132, 10.405, 5.693], [3.072, 6.178, 5.45], [8.244, 6.862, 14.334], [4.128, 8.732, 5.92], [7.008, 7.414, 7.47], [8.808, 6.131, 5.946], [6.715, 4.896, 8.235], [2.352, 7.602, 7.516], [0.378, 9.028, 12.829], [8.712, 0.802, 5.295], [3.071, 6.453, 9.885], [2.51, 1.845, 7.606], [9.008, 1.087, 9.866], [6.857, 5.987, 12.249], [6.16, 6.84, 15.847], [8.525, 1.601, 25.632], [7.225, 7.257, 22.038], [8.506, 0.026, 21.352], [4.521, 5.045, 21.949], [9.605, 1.859, 21.979], [8.495, 3.352, 23.677], [5.657, 8.677, 17.985], [9.535, 10.107, 17.622], [0.84, 8.587, 25.705], [5.653, 8.476, 22.056], [7.232, 3.666, 19.824], [3.312, 8.997, 20.778], [4.649, 5.09, 24.162], [8.528, 8.594, 25.641], [8.492, 10.341, 23.685], [9.766, 4.65, 21.815], [5.769, 3.343, 23.865], [3.279, 1.594, 25.644], [8.498, 6.852, 23.676], [4.352, 1.537, 22.043], [0.525, 6.846, 23.876], [0.506, 3.23, 21.01], [4.792, 0.308, 19.685], [3.284, 6.299, 16.573], [3.28, 8.585, 25.632], [7.239, 6.843, 25.258], [1.977, 0.595, 18.974], [9.905, 5.098, 24.163], [1.896, 1.914, 21.523], [6.856, 6.94, 20.116], [7.233, 3.347, 25.258], [3.246, 6.823, 23.684], [5.714, 5.177, 20.123], [3.06, 0.395, 20.708], [9.905, 8.593, 24.175], [3.239, 10.346, 23.687], [3.24, 3.334, 23.678], [3.278, 5.081, 25.638], [9.906, 1.595, 24.17], [0.838, 1.596, 25.7], [0.836, 5.096, 25.696], [7.236, 10.345, 25.266], [5.211, 8.649, 20.054], [4.387, 6.793, 19.526], [0.517, 3.345, 23.879], [1.99, 10.341, 25.275], [6.09, 8.591, 25.689], [0.518, 10.343, 23.892], [8.019, 3.461, 21.69], [3.543, 3.335, 21.586], [6.084, 5.094, 25.687], [0.079, 2.789, 19.163], [8.526, 5.102, 25.629], [4.913, 6.728, 17.471], [6.293, 1.742, 19.67], [7.041, 5.179, 21.95], [7.043, 1.615, 21.575], [1.988, 6.837, 25.269], [7.464, 9.946, 17.893], [8.794, 8.527, 21.945], [4.648, 1.595, 24.168], [7.158, 9.613, 19.946], [6.086, 1.6, 25.691], [10.315, 10.117, 20.556], [5.631, 5.018, 18.084], [4.656, 8.589, 24.165], [10.434, 0.741, 18.992], [5.764, 10.344, 23.881], [8.402, 1.123, 19.459], [1.989, 3.341, 25.266], [5.771, 6.84, 23.867], [2.066, 4.375, 20.657], [2.732, 3.852, 18.029], [8.017, 4.046, 17.163], [6.195, 9.774, 10.157], [9.87, 10.208, 15.052], [6.515, 1.123, 17.662], [7.184, 4.327, 14.374], [2.533, 9.148, 14.363], [1.355, 3.658, 13.208], [3.643, 10.276, 16.903], [8.734, 6.79, 16.934], [1.978, 6.898, 21.345], [0.923, 6.939, 15.118], [7.384, 1.748, 13.429], [4.718, 3.181, 19.925], [5.697, 8.712, 13.669], [7.588, 9.02, 15.967], [4.526, 5.077, 14.38], [9.626, 7.448, 19.357]]}, "structure_after_r2SCAN": {"cell_angstrom": [10.5, 10.5, 31.0], "elements": "Si Si Si O Si O Si O O O O Si Si Si Si O O Si O Si Si O O Si O Si O O Si O O Si O Si O Si Si O Si Si Si O O O O O O O O Si O O O O Si O O O O O O O O O O O O O O O O O O Hf Hf O O O O O O O O O Hf O O O O O O O O Hf O O O Hf O Hf O O Hf O Hf Hf Hf O O O Hf O O Hf Hf O O Hf O O Hf Hf O O O Hf Hf O O Hf Hf O Hf O O O O Hf Hf O O Hf O O Rb Rb Rb Rb O O O Rb Rb O Rb Rb Rb O Rb O Rb Rb", "tags": "101111000111011101011101101001101000010001110000010101001001000001010111211112112111222122212111221211221122222222112222112121111211212112121221111111111111111111", "positions_angstrom": [[2.84, 6.735, 11.481], [4.583, 10.281, 6.22], [5.598, 5.86, 11.18], [1.137, 1.498, 10.4], [9.574, 9.496, 11.955], [10.132, 3.33, 11.114], [7.96, 3.932, 8.605], [3.571, 0.845, 5.462], [2.392, 4.998, 7.724], [2.328, 0.301, 12.47], [5.94, 6.747, 9.829], [7.661, 5.281, 13.515], [2.43, 1.911, 5.979], [2.537, 1.169, 11.14], [4.91, 2.768, 10.667], [3.305, 0.433, 9.926], [4.439, 0.126, 7.822], [7.31, 6.664, 16.091], [9.932, 1.533, 7.478], [9.133, 4.681, 11.125], [10.125, 1.71, 10.865], [5.148, 4.365, 10.823], [4.771, 2.489, 9.0], [1.975, 9.216, 12.918], [7.986, 3.975, 10.219], [3.667, 1.329, 8.624], [1.914, 5.803, 12.336], [2.744, 3.464, 5.55], [8.448, 7.494, 6.776], [8.116, 9.298, 12.492], [2.544, 8.346, 11.651], [3.612, 7.319, 6.507], [4.422, 6.621, 11.992], [7.721, 10.218, 6.038], [0.664, 5.128, 5.858], [2.115, 6.365, 8.555], [6.062, 6.389, 8.245], [9.089, 4.914, 12.721], [2.249, 4.91, 6.099], [8.604, 1.15, 8.332], [9.87, 1.815, 5.874], [3.372, 2.548, 11.389], [9.85, 8.746, 10.47], [9.171, 6.162, 10.431], [9.361, 3.34, 5.537], [0.924, 1.578, 5.409], [7.606, 2.42, 8.147], [9.434, 7.773, 8.054], [8.337, 8.736, 5.736], [9.881, 7.374, 9.588], [4.711, 6.505, 7.385], [5.906, 1.762, 11.324], [7.852, 10.403, 7.651], [9.854, 0.704, 12.104], [9.651, 4.77, 6.28], [9.295, 4.494, 7.853], [0.71, 6.564, 9.244], [6.132, 10.405, 5.693], [3.072, 6.178, 5.45], [7.924, 6.546, 14.5], [4.128, 8.732, 5.92], [7.008, 7.414, 7.47], [8.808, 6.131, 5.946], [6.715, 4.896, 8.235], [2.352, 7.602, 7.516], [0.329, 9.009, 12.895], [8.712, 0.802, 5.295], [3.072, 6.417, 9.867], [2.51, 1.845, 7.606], [9.027, 1.071, 9.853], [6.811, 5.891, 12.227], [5.816, 6.009, 16.023], [7.788, 0.728, 25.817], [6.512, 6.39, 22.22], [7.828, -0.853, 21.538], [3.801, 4.187, 22.102], [8.894, 0.994, 22.146], [7.758, 2.478, 23.862], [5.052, 7.854, 18.139], [8.953, 9.385, 17.761], [0.103, 7.714, 25.89], [4.944, 7.596, 22.214], [6.518, 2.811, 20.013], [2.624, 8.112, 20.916], [3.912, 4.216, 24.347], [7.792, 7.72, 25.826], [7.755, 9.467, 23.87], [9.035, 3.799, 22.012], [5.032, 2.469, 24.05], [2.542, 0.72, 25.829], [7.761, 5.978, 23.861], [3.644, 0.687, 22.203], [-0.212, 5.972, 24.061], [-0.217, 2.382, 21.211], [4.12, -0.575, 19.885], [2.888, 5.498, 16.472], [2.544, 7.711, 25.817], [6.502, 5.969, 25.443], [1.342, -0.231, 19.153], [9.168, 4.224, 24.348], [1.178, 1.052, 21.662], [6.155, 6.082, 20.285], [6.496, 2.473, 25.443], [2.509, 5.949, 23.869], [5.009, 4.327, 20.285], [2.387, -0.482, 20.914], [9.168, 7.719, 24.36], [2.502, 9.473, 23.872], [2.503, 2.46, 23.863], [2.542, 4.207, 25.823], [9.169, 0.721, 24.355], [0.101, 0.722, 25.885], [0.099, 4.222, 25.881], [6.5, 9.471, 25.451], [4.527, 7.779, 20.203], [3.712, 5.925, 19.571], [-0.22, 2.471, 24.064], [1.253, 9.467, 25.46], [5.353, 7.717, 25.874], [-0.219, 9.469, 24.077], [7.296, 2.605, 21.892], [2.814, 2.487, 21.76], [5.347, 4.22, 25.872], [-0.636, 1.984, 19.349], [7.789, 4.228, 25.814], [4.423, 5.905, 17.561], [5.562, 0.93, 19.87], [6.31, 4.32, 22.115], [6.348, 0.748, 21.73], [1.252, 5.963, 25.454], [6.873, 9.208, 18.167], [8.099, 7.653, 22.143], [3.911, 0.721, 24.352], [6.512, 8.713, 20.15], [5.349, 0.726, 25.876], [9.632, 9.242, 20.72], [5.062, 4.179, 18.212], [3.92, 7.715, 24.35], [9.811, -0.077, 19.195], [5.027, 9.47, 24.066], [7.705, 0.239, 19.604], [1.252, 2.467, 25.451], [5.034, 5.966, 24.052], [1.33, 3.547, 20.874], [2.014, 3.272, 18.246], [7.519, 3.311, 17.461], [6.184, 9.701, 10.281], [9.253, 9.315, 15.19], [5.796, 0.31, 17.865], [7.069, 3.981, 14.158], [2.556, 8.904, 14.343], [1.174, 3.588, 13.382], [3.234, 9.77, 17.172], [8.373, 6.018, 17.065], [1.237, 6.074, 21.56], [0.882, 6.687, 15.21], [7.281, 1.44, 13.467], [3.972, 2.354, 20.062], [5.408, 8.35, 14.016], [7.055, 8.28, 16.27], [4.385, 4.539, 14.251], [8.981, 6.579, 19.603]]}, "run_times": ["melt and quench of 2 cells with the learned potential PET-MAD, 64 runs (162 atoms): 3,650 to 7,437 s each on 4 vCPUs (AMD EPYC).", "r²SCAN relaxation, 106 runs (162 atoms): 187 to 972 s each on 16 vCPUs (AMD EPYC, Intel Xeon).", "HSE06 single point, 4 runs (162 atoms): 448 to 1,031 s each on 16 vCPUs (AMD EPYC, Intel Xeon).", "r²SCAN relaxation (162 atoms): 435 s on 16 vCPUs (AMD EPYC)."]}